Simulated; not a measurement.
{"formula": "Li2BaThBr8", "space_group": "P2/m", "property": "Bader charges", "method": {"name": "r²SCAN+rVV10, with Bader's analysis of the density", "program": "our DFT code", "known_error": "In our tests on over 100 crystals, our DFT code's and VASP's mean charges of an element differed by 0.01 e in the median, and by about 0.3 e at most, in perchlorates, where our DFT code's match a calculation with all the electrons."}, "notes": ["Sites are numbered by element in the order of the structure's list, and are given only where an element's atoms differ by 0.05 e or more.", "A Bader charge is not an oxidation state: in a salt it's usually smaller, and in an alloy it also counts how the atoms share the space.", "Our own script averages the atoms' charges, and gives any maximum of the density on a bond between two like atoms of a non-metal or metalloid to those atoms.", "The values leave out spin–orbit coupling.", "The remaining notes are on the crystal's structure and ground state.", "The gap of a halide in r²SCAN+rVV10 is typically 25 to 35% too narrow, by our tests.", "With spin–orbit coupling a gap in r²SCAN+rVV10 is usually too narrow, so it needn't be nearer the real one than the gap without."], "values": {"mean_charges_e": {"Li": 0.91, "Ba": 1.59, "Th": 2.47, "Br": -0.73}, "charges_of_unlike_sites_e": {"Br1": -0.84, "Br2": -0.66, "Br3": -0.72}, "mean_basin_volumes_Å3": {"Li": 4.2, "Ba": 28.7, "Th": 21.4, "Br": 42.6}}, "structure": {"cell": {"a": 6.557, "b": 9.389, "c": 6.575, "beta": 95.42}, "sites": [["Li", "2i", 0, 0.1916, 0], ["Ba", "1g", 0.5, 0, 0.5], ["Th", "1h", 0.5, 0.5, 0.5], ["Br", "2m", 0.2174, 0, 0.8567], ["Br", "2n", 0.2496, 0.5, 0.819], ["Br", "4o", 0.2434, 0.2759, 0.3198]], "relaxed_in": "r²SCAN+rVV10", "starting_structure": "a calculated one from the Alexandria database"}, "ground_state": {"method": "r²SCAN+rVV10", "program": "our DFT code", "energy_above_hull_meV_per_atom": 101, "magnetic_order": "none"}, "run_times": {"this_property": ["Our DFT code, r²SCAN+rVV10 single point with Bader charges (12 atoms, 96 k-points): 6 s on 16 vCPUs (AMD EPYC)."]}}